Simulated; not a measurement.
{"formula": "LaCu2GeN", "space_group": "Cmcm", "property": "electric field gradients and quadrupole couplings", "method": {"name": "r²SCAN", "program": "dft", "known_error": "In our tests on 74 crystals, 83 quadrupole couplings of various elements lay typically 10% from the measured ones, and within 25% four times in five, though small ones can be far off."}, "notes": ["The gradients are for atoms at rest. Vzz is the tensor's principal value of largest size. A coupling is the size of eQVzz/h, for the isotope's tabulated quadrupole moment Q (Stone, IAEA, INDC(NDS)-0833, 2021)."], "caution": "Some of these results are doubtful; see the notes after them.", "values": {"sites": {"La": {"Vzz_1e21_V_per_m2": 17.7, "asymmetry": 0.65, "isotope": "139La", "quadrupole_coupling_size_MHz": 87.9, "highest_NQR_line_MHz": 18.0}, "Cu": {"Vzz_1e21_V_per_m2": -4.34, "asymmetry": 0.32, "Vzz_axis": "towards a neighbouring N", "isotope": "63Cu", "quadrupole_coupling_size_MHz": 23.1, "highest_NQR_line_MHz": 11.7}, "Ge": {"Vzz_1e21_V_per_m2": -4.11, "asymmetry": 0.02, "isotope": "73Ge", "quadrupole_coupling_size_MHz": 19.5, "highest_NQR_line_MHz": 3.25}, "N": {"Vzz_1e21_V_per_m2": 5.55, "asymmetry": 0.25, "isotope": "14N", "quadrupole_coupling_size_MHz": 2.74, "highest_NQR_line_MHz": 2.23}}}, "structure": {"cell": {"a": 3.731, "b": 11.819, "c": 7.045}, "sites": [["La", "4c", 0, 0.4608, 0.25], ["Cu", "8f", 0, 0.1651, 0.0571], ["Ge", "4c", 0, 0.7337, 0.25], ["N", "4a", 0, 0, 0]], "relaxed_in": "r²SCAN", "starting_structure": "a calculated one from the Alexandria database"}, "ground_state": {"method": "r²SCAN", "program": "dft", "energy_above_hull_meV_per_atom": 108, "magnetic_order": "none"}, "notes_on_the_results": {"notes": ["By Löwdin's projections, Cu's d orbitals hold 9.64 electrons, and dxy + dx²−y² − (dxz + dyz)/2 − dz² is +0.03, with z along the axis of Vzz. These counts move charge from anions to cations, so they compare only between sites with like neighbours, and to about 0.03 electron. A positive imbalance makes Vzz more positive, but uneven p orbitals, which aren't counted, often outweigh it.", "At La, Ge and N, a coarser mesh of k-points may change the gradient by up to a quarter, or by 0.04 × 10²¹ V/m² where it is small."]}, "run_times": {"this_property": ["r²SCAN single point with electric field gradients, 2 runs (10 atoms): 12 s (1,344 k-points) and 18 s (2,700 k-points) on 16 vCPUs (AMD EPYC).", "r²SCAN single point (10 atoms, 540 k-points): 53 s on 4 vCPUs (Intel Xeon).", "Together these used 12 vCPU-minutes."]}}